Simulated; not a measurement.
{"formula": "ZrCuInGa", "space_group": "Pmmm", "property": "electric field gradients and quadrupole couplings", "method": {"name": "r²SCAN", "program": "dft", "known_error": "In our tests on 74 crystals, 83 quadrupole couplings of various elements lay typically 10% from the measured ones, and within 25% four times in five, though small ones can be far off."}, "notes": ["The gradients are for atoms at rest. Vzz is the tensor's principal value of largest size. A coupling is the size of eQVzz/h, for the isotope's tabulated quadrupole moment Q (Stone, IAEA, INDC(NDS)-0833, 2021).", "Spin–orbit coupling is left out, which can move the gradients at and beside In. In our tests it moved some heavy elements' by next to nothing, and Bi's in Bi₂Se₃ by over half."], "caution": "Some of these results are doubtful; see the notes after them.", "values": {"sites": {"Zr": {"Vzz_1e21_V_per_m2": -3.39, "asymmetry": 0.1, "isotope": "91Zr", "quadrupole_coupling_size_MHz": 14.4, "highest_NQR_line_MHz": 4.32}, "Cu": {"Vzz_1e21_V_per_m2": 2.58, "asymmetry": 0.07, "Vzz_axis": "along b", "isotope": "63Cu", "quadrupole_coupling_size_MHz": 13.7, "highest_NQR_line_MHz": 6.88}, "In": {"Vzz_1e21_V_per_m2": 13.2, "asymmetry": 0.51, "isotope": "115In", "quadrupole_coupling_size_MHz": 246, "highest_NQR_line_MHz": 40.2}, "Ga": {"Vzz_1e21_V_per_m2": 10.3, "asymmetry": 0.26, "isotope": "69Ga", "quadrupole_coupling_size_MHz": 42.4, "highest_NQR_line_MHz": 21.4}}}, "structure": {"cell": {"a": 3.996, "b": 4.088, "c": 4.327}, "sites": [["Zr", "1a", 0, 0, 0], ["Cu", "1d", 0.5, 0, 0.5], ["In", "1g", 0, 0.5, 0.5], ["Ga", "1f", 0.5, 0.5, 0]], "relaxed_in": "r²SCAN", "starting_structure": "a calculated one from the Alexandria database"}, "ground_state": {"method": "r²SCAN", "program": "dft", "energy_above_hull_meV_per_atom": 61, "magnetic_order": "none"}, "notes_on_the_results": {"notes": ["By Löwdin's projections, Cu's d orbitals hold 9.72 electrons, and dxy + dx²−y² − (dxz + dyz)/2 − dz² is −0.02, with z along the axis of Vzz. These counts move charge from anions to cations, so they compare only between sites with like neighbours, and to about 0.03 electron. A positive imbalance makes Vzz more positive, but uneven p orbitals, which aren't counted, often outweigh it.", "At Zr, In and Ga, a coarser mesh of k-points may change the gradient by up to a quarter, or by 0.04 × 10²¹ V/m² where it is small."]}, "run_times": {"this_property": ["r²SCAN single point with electric field gradients, 2 runs (4 atoms): 13 s (5,460 k-points) and 31 s (14,364 k-points) on 16 vCPUs (AMD EPYC).", "r²SCAN single point (4 atoms, 2,904 k-points): 29 s on 4 vCPUs (AMD EPYC).", "Together these used 14 vCPU-minutes."]}}